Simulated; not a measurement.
{"formula": "V2Ir2Pd", "space_group": "P4/mbm", "property": "electric field gradients and quadrupole couplings", "method": {"name": "r²SCAN", "program": "our DFT code", "known_error": "These runs use's own PAW data, which differ from the ground state's."}, "notes": ["The gradients are for atoms at rest. Vzz is the tensor's principal value of largest size. A coupling is the size of eQVzz/h, for the isotope's tabulated quadrupole moment Q (Stone, IAEA, INDC(NDS)-0833, 2021).", "Spin–orbit coupling is left out, which can move the gradients at and beside Ir. In our tests it moved some heavy elements' by next to nothing, and Bi's in Bi₂Se₃ by over half."], "caution": "Some of these results are doubtful; see the notes after them.", "values": {"sites": {"V": {"Vzz_1e21_V_per_m2": 4.82, "asymmetry": 0.42, "isotope": "51V", "quadrupole_coupling_size_MHz": 6.06, "highest_NQR_line_MHz": 1.28}, "Ir": {"Vzz_1e21_V_per_m2": -4.34, "asymmetry": 0.26, "Vzz_axis": "along c", "isotope": "191Ir", "quadrupole_coupling_size_MHz": 85.6, "highest_NQR_line_MHz": 43.3}, "Pd": {"Vzz_1e21_V_per_m2": -0.43, "asymmetry": 0.0, "isotope": "105Pd", "quadrupole_coupling_size_MHz": 6.8, "highest_NQR_line_MHz": 2.04}}}, "structure": {"cell": {"a": 7.21, "c": 2.785}, "sites": [["V", "4g", 0.1628, 0.6628, 0], ["Ir", "4h", 0.3643, 0.8643, 0.5], ["Pd", "2b", 0, 0, 0.5]], "relaxed_in": "r²SCAN", "starting_structure": "a calculated one from the Alexandria database"}, "ground_state": {"method": "r²SCAN", "program": "our DFT code", "energy_above_hull_meV_per_atom": 100, "magnetic_order": "none"}, "notes_on_the_results": {"notes": ["By Löwdin's projections in our DFT code, Ir's d orbitals hold 7.92 electrons, and dxy + dx²−y² − (dxz + dyz)/2 − dz² is +0.08, with z along the axis of Vzz. These counts move charge from anions to cations, so they compare only between sites with like neighbours, and to about 0.03 electron. A positive imbalance makes Vzz more positive, but uneven p orbitals, which aren't counted, often outweigh it.", "The gradient at Pd is what is left of large parts that cancel. In our repeats of gradients over 0.3 × 10²¹ V/m² that passed our other checks, our DFT code's and VASP's sizes differed by over a quarter at 3 of 36 sites of Pd.", "The gradient at Ir is less sure than the known error says.", "At V and Pd, a coarser mesh of k-points may change the gradient by up to a quarter, or by 0.04 × 10²¹ V/m² where it is small."]}, "run_times": {"this_property": ["Our DFT code, r²SCAN single point with electric field gradients (10 atoms, 2,560 k-points): 2.9 min on 4 vCPUs (Intel Xeon).", "Our DFT code, r²SCAN single point with electric field gradients on a coarser k-mesh as a check (10 atoms, 1,274 k-points): 30 s on 4 vCPUs (Intel Xeon).", "Our DFT code, r²SCAN single point (10 atoms, 600 k-points): 51 s on 4 vCPUs (Intel Xeon).", "Together these used 17 vCPU-minutes."]}}